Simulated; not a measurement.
{"formula": "La2Ni7Al3", "space_group": "P2/m", "property": "relaxed structure and formation energy", "method": {"name": "r²SCAN", "program": "dft", "known_error": "On alloys and other crystals with few anions or none in our tests, it missed measured formation enthalpies by 0.05 eV per atom and volumes by 1.5% on average. Its competing phases and elements may have used any of our builds. Put on one zero, their energies agreed within 0.13 meV per atom in nine of ten, but about one magnetic run in fifty ended in another state."}, "notes": ["A learned potential took the relaxation's first steps, and DFT finished it. No distortion of lower symmetry was looked for, except any that an order of spins or orbitals brings, so the crystal may be unstable against one.", "The hull is built from a list of measured and predicted phases of these elements, in the same method. Most of those were relaxed by a learned potential and then loosely by DFT, which in a few left the potential's cell as it was.", "In our tests the cohesive energies of 22 transition metals missed by 0.4 eV per atom on average, and a compound carries its elements' errors in proportion.", "The states at the Fermi level are averaged over about 0.1 eV.", "A label such as Ni1 counts that element's sites, in the structure's order.", "The formation energy is relative to double hcp La, ferromagnetic fcc Ni and fcc Al.", "Our list of phases has no other structure of this formula, so none was compared."], "values": {"formation_energy_eV_per_atom": -0.45, "energy_above_hull_meV_per_atom": 39, "cohesive_energy_eV_per_atom": 4.72, "band_gap_eV": 0.0, "states_at_fermi_level_per_eV_per_atom": 0.66, "unenhanced_sommerfeld_coefficient_mJ_per_K2_per_mol_of_atoms": 1.55, "density_g_per_cm3": 7.0, "volume_Å3_per_atom": 15.22, "magnetic_order": "none", "dimensions_of_bonding": 3, "is_polar": false, "nearest_neighbours_Å": {"Ni–Al": 2.45, "Ni–Ni": 2.49, "La–Ni": 2.81}, "neighbours": {"La": "12 Ni at 2.81 to 3.35 Å, 6 Al (2 at 3.23, 2 at 3.31 and 2 at 3.32 Å) and 2 La at 4.03 Å", "Ni1 and Ni2": "2 Al at 2.49 to 2.50 Å, 6 Ni at 2.49 to 2.58 Å and 4 La at 3.15 to 3.19 Å [distorted icosahedron]", "Ni3": "4 Ni at 2.49 Å, 4 Al (2 at 2.55 and 2 at 2.58 Å) and 4 La at 3.35 Å [icosahedron]", "Ni4": "2 Al at 2.45 Å, 7 Ni (4 at 2.49 to 2.52 and 3 at 2.91 to 3.03 Å) and 3 La (1 at 2.81, 1 at 2.89 and 1 at 2.92 Å)", "Ni5": "5 Ni (2 at 2.49 and 3 at 2.93 to 2.96 Å), 4 Al (2 at 2.50 and 2 at 2.54 Å) and 3 La (1 at 3.01, 1 at 3.02 and 1 at 3.07 Å)", "Al1": "6 Ni (4 at 2.50 and 2 at 2.58 Å), 2 Al at 2.65 Å and 4 La at 3.31 Å [icosahedron]", "Al2": "7 Ni at 2.45 to 2.55 Å, 1 Al at 2.65 Å and 4 La (2 at 3.23 and 2 at 3.32 Å) [icosahedron]"}, "lowest_mixture_of_other_formulas": [{"formula": "LaNi4Al", "space_group": "Cmmm", "share_of_atoms": 0.5, "formation_energy_eV_per_atom": -0.419, "structure_is_from": "the Materials Project"}, {"formula": "LaNi2Al", "space_group": "R-3m", "share_of_atoms": 0.333, "formation_energy_eV_per_atom": -0.5, "structure_is_from": "Alexandria"}, {"formula": "NiAl", "space_group": "Pm-3m", "share_of_atoms": 0.167, "formation_energy_eV_per_atom": -0.676, "structure_is_from": "the Materials Project"}], "energy_above_that_mixture_meV_per_atom": 39}, "structure": {"cell": {"a": 5.165, "b": 4.032, "c": 8.773, "beta": 91.26}, "sites": [["La", "2m", 0.2488, 0, 0.2364], ["Ni", "1b", 0, 0.5, 0], ["Ni", "1e", 0.5, 0.5, 0], ["Ni", "1f", 0, 0.5, 0.5], ["Ni", "2m", 0.2535, 0, 0.9164], ["Ni", "2m", 0.2512, 0, 0.5807], ["Al", "1h", 0.5, 0.5, 0.5], ["Al", "2n", 0.2392, 0.5, 0.7571]], "relaxed_in": "r²SCAN", "before_relaxation": {"source": "a calculated one, made by putting other elements into a structure from the Materials Project or the Crystallography Open Database and relaxing it with the learned potential PET-OMat", "space_group": "P2/m", "cell": {"a": 5.156, "b": 4.061, "c": 8.805, "beta": 90.94}, "sites": [["La", "2m", 0.2491, 0, 0.2378], ["Ni", "1b", 0, 0.5, 0], ["Ni", "1e", 0.5, 0.5, 0], ["Ni", "1f", 0, 0.5, 0.5], ["Ni", "2m", 0.251, 0, 0.9151], ["Ni", "2m", 0.2531, 0, 0.5831], ["Al", "1h", 0.5, 0.5, 0.5], ["Al", "2n", 0.2373, 0.5, 0.7572]]}}, "notes_on_the_results": {"notes": ["No lower state came from starting with parallel or opposed spins."]}, "run_times": {"relaxation_and_ground_state": ["The learned potential PET-OMat, first guess at the structure, which DFT may not use (12 atoms): 11 s on 4 vCPUs (AMD EPYC).", "r²SCAN single point, 3 runs (12 atoms): from 14 s (180 k-points, light settings) to 22 s (48 k-points, spin-polarised) on 4 vCPUs (AMD EPYC), summing to 52 s.", "r²SCAN single point, 10 runs: from 9 s (12 atoms, 180 k-points, spin-polarised, light settings) to 24 s (24 atoms, 96 k-points, spin-polarised, light settings) on 16 vCPUs (AMD EPYC), summing to 2.0 min.", "r²SCAN relaxation (12 atoms, 210 k-points, 5 steps): 14 s on 16 vCPUs (AMD EPYC).", "r²SCAN single point with band energies (12 atoms, 252 k-points, bands at 343 k-points): 26 s on 16 vCPUs (AMD EPYC).", "Together these used 48 vCPU-minutes."]}}